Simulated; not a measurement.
{"formula": "Na4AgVCl8", "space_group": "Cmmm", "property": "magnetic ground state among collinear orders", "method": {"name": "r²SCAN+U+rVV10 (U = 1 eV on V)", "program": "dft", "known_error": "On oxides and halides with a U in our tests, it told rightly whether a magnet has a net moment or is an antiferromagnet in 158 of 184, missed measured ordered moments by 0.3 μB on average, and gave an order to 10 of 11 that really have none. Its competing phases and elements may have used any of our builds. Put on one zero, their energies agreed within 0.13 meV per atom in nine of ten, but about one magnetic run in fifty ended in another state."}, "notes": ["The moments are spins alone, and a site's is that within a sphere whose radius is about 0.4 of its atom's shortest bond.", "In our tests on five chlorides and bromides, the gap in r²SCAN with a U was up to 1.5 eV too narrow."], "caution": "Some of these results are doubtful; see the notes after them.", "structure": {"cell": {"a": 7.701, "b": 10.896, "c": 7.904}, "sites": [["Na", "8m", 0.25, 0.25, 0.2458], ["Ag", "2a", 0, 0, 0], ["V", "2d", 0, 0, 0.5], ["Cl", "4i", 0, 0.2393, 0], ["Cl", "4j", 0, 0.2255, 0.5], ["Cl", "8o", 0.2212, 0, 0.2885]], "relaxed_in": "r²SCAN+U+rVV10 (U = 1 eV on V)", "starting_structure": "a calculated one, made by putting other elements into a structure from the Materials Project or the Crystallography Open Database and relaxing it with the learned potential PET-OMat"}, "values": {"magnetic_order": "antiferromagnetic", "kind_of_order_is_decided_in_this_method": false, "net_moment_μB_per_formula_unit": 0.0, "site_moments_μB": {"V": [1.8, -1.8]}, "list_of_orders": [{"order": "the ground state's order (spins opposed in all of the V–V pairs at 6.67 Å and none at 7.90 Å)", "energy_meV_per_magnetic_atom": -0.3}, {"order": "spins opposed in all of the V–V pairs at 6.67 Å and all at 7.90 Å", "energy_meV_per_magnetic_atom": -0.3}, {"order": "spins opposed in half of the V–V pairs at 6.67 Å and none at 7.90 Å", "energy_meV_per_magnetic_atom": -0.2}, {"order": "spins opposed in half of the V–V pairs at 6.67 Å and all at 7.90 Å", "energy_meV_per_magnetic_atom": -0.2}, {"order": "parallel spins", "energy_meV_per_magnetic_atom": 0}]}, "ground_state": {"method": "r²SCAN+U+rVV10", "program": "dft", "energy_above_hull_meV_per_atom": 8}, "notes_on_the_results": {"notes": ["By their coarse meshes of k-points, the list's energies can be several meV off.", "The lowest orders that were compared lie within 1 meV per magnetic atom of each other, so in this method the crystal would order only below about 10 K, if at all, unless other pairs of spins couple more strongly.", "The magnetic order is undecided, since the lowest states are too close to rank with confidence. One of them has a net moment of 2.0 μB per formula unit, and the values are for another. Spins are opposed in all of the V–V pairs at 6.67 Å and in none at 7.70 Å. The spins form alternating (010) layers, 5.4 Å apart. With its spins parallel, the net moment is 2.00 μB per formula unit, which counts the spin outside the spheres too.", "This is the lowest state found from seven collinear starts. The list's distances and energies, per V, are from rougher runs with fewer k-points, on the structure relaxed from parallel spins. With the full k-points, and relaxed only where that promised a gain, this state lies 0.3 meV per V below parallel spins. Relaxing this order promised next to no gain, so its structure is the one to which the parallel start relaxed. In the rougher runs, an opposed order at −0.2 meV per V has a gap in r²SCAN+U+rVV10 that is 0.06 eV wider than parallel spins'. The list leaves out further states, from 0.0 up.", "The electrons with a U may settle in several states, and this is the lowest that a search found in this cell."]}}